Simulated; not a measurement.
{"defect": "one of the stack's own Si–Si bonds", "passivant": "2 Cl", "place": "1.9 Å into the Si from interface 1, Si(001) under SiO₂", "stack": "SiO₂ on Si(001) (model 2)", "series": ["the passivants of one bond (at Si5–Si120, one of the stack's own Si–Si bonds) in a stack of SiO₂ on Si(001) (model 2), by the passivant"], "model": "The clean cell has 257 atoms and is 12.2 × 12.2 Å in the plane. It repeats 18 Å of Si and 12 Å of amorphous SiO₂, with no vacuum. In the plane the Si has r²SCAN's lattice constant (a = 5.444 Å). The film is one small, fully bonded network of about 2.2 g/cm³, which stands in for the glass. The channel's atoms with one, two and three bonds to O number 5, 4 and 3 at interface 1, and 3, 4 and 5 at interface 2. The cell is one of 48 networks that were annealed by switching bonds under a model of springs, with six H atoms on chosen sorts of site. The learned potential PET-MAD relaxed the lowest, and r²SCAN chose among eight for a low energy, a clean gap, a small field in the channel and a usual density. The cell was aged until 47 anneals and pushes with PET-MAD proposed nothing that r²SCAN put 0.01 eV lower. r²SCAN then relaxed its atoms and its period. A real interface has many local structures, and this is only one.", "method": "Plane-wave PAW DFT in our DFT code, with waves that fade out about a cutoff of 510 eV and end at 561, the one k-point (¼, ¼, ¼) and 0.01 eV of Gaussian smearing. The meta-GGA r²SCAN and the screened hybrid HSE06 each relaxed all the atoms, at a fixed lattice. The learned potential PET-MAD, which knows no charge, relaxed 44 starts of the bare defect and 54 with the passivant, and proposed their forms. Rough neutral single points, and then the relaxed states' orbitals, suggested which charges could be stable with the Fermi level between about -1.6 and 2.7 eV on HSE06's scale below. No charge past ±4 was tried, nor past ±2 in a cell that differs from the clean one only by an O atom or an added H. r²SCAN relaxed the likeliest forms, and any that were built by rule, with the charge +2, +1 or 0 when bare and +2, +1, 0, −1 or −2 with the passivant. In each charge that the bare defect or the passivated one held, it also relaxed any new form among the lowest two that another learned potential found from those forms and 32 or more distortions. For the bare and the passivated defect that search had two rounds, whose starts and forms are counted together, repeats included. The second had more and other distortions, and handed up to twice as many forms to r²SCAN. HSE06 relaxed the lowest of them, and further starts. Each charge's lowest state was then solved again with a free spin and a search for lower electronic states. A charge counts only if it stays at the defect, and its periodic images are removed by this study's own solution of Komsa and Pasquarello's model for layered dielectrics. The single points are only of the charges that HSE06 holds. So small a cell can't show a shallow level. A layer's band edges are calculated apart, in the same functional on a k-mesh, and lined up by the potential at its inner atoms. They are the bulk material's, and lack a thin layer's confinement, though a monolayer's are those of the lone sheet. A crystal's have r²SCAN's shift from spin–orbit coupling, which nothing else has, and a glass's lie in the tails of its bands. No energy has vibrations or temperature.", "known_errors": "Against 10 measured activation energies of H₂'s reaction with dangling bonds and of the H's loss, with zero-point terms, HSE06 was 0.35 eV off on average (16% of their size). That missed our marks, but beat predicting no change between like cases. The others' mean misses were: HISS 0.36 eV (17%), r²SCAN 0.39 eV (18%). At the Si and Ge of a channel, its barriers counted from H₂ in the gas were on average 0.33 eV too low (21%), and its energies to free an H atom 0.48 eV too high (18%). Some of the measured barriers count from H₂ dissolved in the oxide, which could move that first error by 0.1 eV (6%) either way. Those are all in Si, SiGe, SiC or SiO₂, and no other material's, passivant's or step's energy was checked. r²SCAN's anharmonic X–H stretches were on average 2.6% from 12 measured ones, some of them on free surfaces. That failed our check, as it did no better between like cases than predicting no change. Against 10 measured levels of dangling bonds at Si and SiC under SiO₂, HSE06 was 0.58 eV off on average (28% of the gap). That failed our check, as it did no better between like cases than predicting no change. On Si its +1/0 levels were on average 0.31 eV too low (28%), and its 0/−1 levels 0.13 eV too high (12%). On SiC those of a C adatom over a second-layer C, which may not be the measured centre, were 2.01 eV too high (62%). Against 46 measured levels of main-group defects in bulk crystals, placed in the middle of such stacks' channels, HSE06 gave a value for 43, and was 0.13 eV off on average (7% of the gap). That missed our marks, but beat predicting no change between like cases. Against 24 measured levels of transition metals placed likewise, HSE06 was 0.18 eV off on average (13% of the gap). That passed our check. Against 9 measured levels in insulators, which are less surely assigned, HSE06 gave a value for 7, and was 0.54 eV off on average (8% of the insulator's calculated gap), mostly too low. That missed our marks, but beat predicting no change between like cases. Against 36 measured valence offsets at insulators, HSE06 was 0.73 eV off on average (36% of their size), mostly too low. That missed our marks, but beat predicting no change between like cases. HSE06's isotropic hyperfine couplings were a median of 22% from 9 measured ones. That missed our marks, but beat predicting no change between like cases. This stack's HSE06 barrier for holes from Si into amorphous SiO₂, as a mean over its interfaces, is 0.73 eV (16%) under the median of 4 laboratories' measurements. This stack's HSE06 barrier for electrons from the valence edge of Si into amorphous SiO₂, as a mean over its interfaces, is 0.51 eV (12%) under the median of 2 laboratories' measurements. A 4×4 k-mesh moved r²SCAN's formation energies of seven defects by up to 0.03 eV (about 1%) in a stack on Si that is 12 Å wide, and a Si vacancy's by 0.18 eV (about 5%) in one of 11 Å. The search for forms had one round unless the method says two, and it can miss a lower one, above all in a glass. After one round, a harder search put some charge over 0.1 eV lower in r²SCAN in 18 of 70 random defects, by 0.55 eV on average (19% of those formation energies) and up to 1.3. After two, a third round did so in 8 of 50 others, by 0.47 eV on average (23% of those formation energies) and up to 1.0. A state with fewer than two unpaired electrons had our DFT code's light search for lower electronic states, and its standard one lowered none of 180 such states. In 139 defects, VASP's r²SCAN levels on the same structures differed by 0.02 eV on average (0.8% of the first layer's HSE06 gap). In 73 cases drawn at random, a wider search from another seed found a passivated form over 0.1 eV lower in r²SCAN for 21, by up to 3.44 eV (74% of its binding energy). In 69 cases, VASP's r²SCAN binding energy on the same structures differed by 0.03 eV on average (0.5%).", "notes": ["In HSE06's charge +2, +1, −1 and −2 the named bond is still whole, and another has broken.", "At a level outside the gap of Si, one of the two charges would in time give its carrier to those bands. It stays at the defect here, since this thin cell's gap is wider or its own atoms hold it.", "With the passivant: In HSE06's charge +2 and +1 the defect's rebonding has left Si119 short of a bond, about 4 Å away and 2.7 Å into the Si from interface 1, Si(001) under SiO₂. In charge +1 an unpaired electron is centred there. A carrier on such an atom counts as staying at the defect, but the place given and the model of the images don't follow it there. ", "With the passivant: In charge 0 it lies 0.8 Å into the Si from interface 1, Si(001) under SiO₂.", "With the passivant: In charge −2 it lies 0.9 Å into the Si from interface 1, Si(001) under SiO₂."], "conventions": "Edges, levels and orbitals count from each functional's own valence edge of Si, where that layer comes nearest to the bare defect. A built-in field makes that edge vary with depth, which moves any energy that changes the charge. A binding energy is what it takes to remove the passivant, and a reaction energy is negative where passivation gives energy off. An energy at an edge or at mid-gap has the Fermi level there in Si, and each defect in its lowest held charge. Atoms keep their numbers in the clean stack, added ones follow those, and z runs across the layers. Each near atom is at its periodic image nearest the defect, so a bond may cross the cell's edge. An IAO charge is an atom's charge in our DFT code's intrinsic atomic orbitals.", "band_edges_eV": {"HSE06": {"Si": {"valence": 0.0, "conduction": 1.13}, "amorphous SiO₂": {"valence": -3.76, "conduction": 3.71}}, "HISS": {"Si": {"valence": 0.0, "conduction": 1.41}, "amorphous SiO₂": {"valence": -4.24, "conduction": 4.3}}, "TASK": {"Si": {"valence": 0.0, "conduction": 1.0}, "amorphous SiO₂": {"valence": -3.48, "conduction": 5.02}}, "r²SCAN": {"Si": {"valence": 0.0, "conduction": 0.76}, "amorphous SiO₂": {"valence": -3.16, "conduction": 3.2}}, "G₀W₀ from HSE06, in the bulk crystal, on HSE06's scale, with no like correction to the defect's levels": {"known_error": "G₀W₀'s edges aren't shown to be better than the hybrids'. It has no vertex terms or vibrations, its gap of Si is 1.41 eV, or 26% over the 1.12 measured at room temperature, and a start from r²SCAN made seven crystals' gaps 6 to 15% narrower.", "Si": {"valence": -0.55, "conduction": 0.86}}}, "binding_energy_eV": {"against 2 free Cl atoms": {"with both in charge +2": {"HSE06": 4.62, "HISS": 4.78, "r²SCAN": 5.08}, "with both in charge +1": {"HSE06": 4.76, "HISS": 4.89, "r²SCAN": 5.29}, "with both in charge 0": {"HSE06": 3.97, "HISS": 4.06, "r²SCAN": 4.44}, "at the valence edge": {"HSE06": 3.97, "HISS": 4.06, "r²SCAN": 4.44}, "at mid-gap": {"HSE06": 3.97, "HISS": 4.06, "r²SCAN": 4.44}, "at the conduction edge": {"HSE06": 3.97, "HISS": 4.06, "r²SCAN": 4.44}}}, "reaction_energy_at_mid-gap_eV": {"exchanging atoms with Cl₂ molecules": {"HSE06": -1.36, "HISS": -1.64, "r²SCAN": -1.85}, "from 2 HCl, giving off H₂": {"HSE06": 0.6, "HISS": 0.4, "r²SCAN": 0.09}}, "effect on the gap of Si": {"bare, it is neutral across the gap; with the passivant, it is neutral across the gap": ["HSE06", "HISS", "r²SCAN"], "bare, it is neutral across the gap; with the passivant, it has a deep level in the gap": ["TASK"]}, "lowest_held_charges_as_the_Fermi_level_rises_through_that_gap": {"bare": {"HSE06": ["0"], "HISS": ["0"], "TASK": ["0"], "r²SCAN": ["0"]}, "passivated": {"HSE06": ["0"], "HISS": ["0"], "TASK": ["0", "−1"], "r²SCAN": ["0"]}}, "charge_transition_levels_eV": {"bare": {"+2/+1, which are never the lowest together in HSE06": {"HSE06": -0.16, "HISS": -0.09, "TASK": -0.33, "r²SCAN": -0.25}, "+2/0": {"HSE06": -0.75, "HISS": -0.71, "TASK": -1.04, "r²SCAN": -0.91}, "+1/0, which are never the lowest together in HSE06": {"HSE06": -1.34, "HISS": -1.33, "TASK": -1.75, "r²SCAN": -1.56}}, "passivated": {"+2/+1, which are never the lowest together in HSE06": {"HSE06": -0.29, "HISS": -0.2, "TASK": -0.58, "r²SCAN": -0.47}, "+2/0": {"HSE06": -0.42, "HISS": -0.35, "TASK": -0.56, "r²SCAN": -0.59}, "+1/0, which are never the lowest together in HSE06": {"HSE06": -0.55, "HISS": -0.5, "TASK": -0.54, "r²SCAN": -0.71}, "0/−1, which are never the lowest together in HSE06": {"HSE06": 1.54, "HISS": 1.94, "TASK": 0.95, "r²SCAN": 1.19}, "0/−2": {"HSE06": 1.52, "HISS": 1.91, "TASK": 1.13, "r²SCAN": 1.18}, "−1/−2, which are never the lowest together in HSE06": {"HSE06": 1.5, "HISS": 1.88, "TASK": 1.32, "r²SCAN": 1.18}}}, "agreement_of_the_functionals": {"spread_of_the_binding_energy_at_mid-gap": "0.47 eV, or 12% of HSE06's binding energy", "all_give_the_reaction_with_the_elements_one_sign": true}, "bare_at_mid-gap_in_HSE06": [{"charge": "0", "net_spin_moment_mu_B": 0, "atoms": [{"atom": "Si5", "bonds_angstrom": {"O226": 1.615, "O238": 1.634, "Si111": 2.421, "Si120": 2.438}, "bond_angles_degrees": [102.6, 102.8, 105.8, 113.6, 114.5, 116.0], "iao_charge": 1.03, "iao_charge_in_the_clean_stack": 1.03}, {"atom": "Si120", "bonds_angstrom": {"O256": 1.694, "Si109": 2.358, "Si107": 2.374, "Si5": 2.438}, "bond_angles_degrees": [92.4, 106.6, 107.1, 109.7, 112.1, 128.1], "iao_charge": 0.48, "iao_charge_in_the_clean_stack": 0.48}], "distances_across_the_defect_angstrom": {"Si5–Si120": 2.44}, "largest_move_of_a_host_atom_angstrom": {"within 5 Å": 0.01, "beyond": 0.0}, "included_correction_for_periodic_images_eV": 0.0}], "passivated_in_HSE06": [{"charge": "+2", "net_spin_moment_mu_B": 0, "atoms": [{"atom": "Cl258", "bonds_angstrom": {"Si5": 2.201, "Si111": 2.215}, "bond_angles_degrees": [126.6], "iao_charge": -0.12}, {"atom": "Cl259", "bonds_angstrom": {"Si128": 2.066}, "iao_charge": -0.25}, {"atom": "Si5", "bonds_angstrom": {"O226": 1.595, "O238": 1.627, "Cl258": 2.201, "Si120": 2.321}, "bond_angles_degrees": [95.0, 103.6, 106.1, 111.4, 116.6, 120.4], "iao_charge": 1.24, "iao_charge_in_the_clean_stack": 1.03}, {"atom": "Si120", "bonds_angstrom": {"O256": 1.652, "Si5": 2.321, "Si109": 2.355, "Si107": 2.372}, "bond_angles_degrees": [93.8, 106.8, 110.4, 112.2, 114.7, 117.8], "iao_charge": 0.52, "iao_charge_in_the_clean_stack": 0.48}, {"atom": "Si111", "bonds_angstrom": {"Cl258": 2.215, "Si102": 2.332, "Si101": 2.384, "Si127": 2.408}, "bond_angles_degrees": [93.6, 98.4, 104.3, 110.5, 114.2, 134.2], "iao_charge": 0.19, "iao_charge_in_the_clean_stack": -0.12}, {"atom": "Si119", "bonds_angstrom": {"Si110": 2.31, "Si109": 2.325, "Si166": 2.333}, "bond_angles_degrees": [106.1, 114.7, 131.3], "iao_charge": 0.17, "iao_charge_in_the_clean_stack": -0.09}, {"atom": "Si128", "bonds_angstrom": {"O238": 1.675, "Cl259": 2.066, "Si131": 2.326, "Si114": 2.359}, "bond_angles_degrees": [93.2, 99.0, 105.1, 109.8, 118.3, 126.8], "iao_charge": 0.68, "iao_charge_in_the_clean_stack": 0.49}], "distances_across_the_defect_angstrom": {"Si5–Si120": 2.32}, "new_bonds_angstrom": {"Si5–Cl258": 2.2, "Si111–Cl258": 2.21, "Si128–Cl259": 2.07}, "broken_bonds_angstrom": {"Si5–Si111": 3.94, "Si119–Si128": 3.46}, "largest_move_of_a_host_atom_angstrom": {"within 5 Å": 1.47, "beyond": 0.97}, "included_correction_for_periodic_images_eV": 0.19}, {"charge": "+1", "net_spin_moment_mu_B": 1, "atoms": [{"atom": "Cl258", "bonds_angstrom": {"Si5": 2.208, "Si111": 2.227}, "bond_angles_degrees": [124.7], "iao_charge": -0.12}, {"atom": "Cl259", "bonds_angstrom": {"Si128": 2.13}, "iao_charge": -0.31}, {"atom": "Si5", "bonds_angstrom": {"O226": 1.594, "O238": 1.601, "Cl258": 2.208, "Si120": 2.316}, "bond_angles_degrees": [97.3, 105.0, 105.3, 110.7, 114.3, 121.4], "iao_charge": 1.25, "iao_charge_in_the_clean_stack": 1.03}, {"atom": "Si120", "bonds_angstrom": {"O256": 1.657, "Si5": 2.316, "Si109": 2.369, "Si107": 2.372}, "bond_angles_degrees": [94.9, 106.2, 111.7, 112.7, 114.5, 115.9], "iao_charge": 0.51, "iao_charge_in_the_clean_stack": 0.48}, {"atom": "Si119", "bonds_angstrom": {"Si110": 2.313, "Si109": 2.354, "Si166": 2.354}, "bond_angles_degrees": [102.8, 111.2, 119.0], "iao_charge": -0.03, "iao_charge_in_the_clean_stack": -0.09}, {"atom": "Si111", "bonds_angstrom": {"Cl258": 2.227, "Si102": 2.336, "Si101": 2.38, "Si127": 2.406}, "bond_angles_degrees": [92.8, 98.4, 103.8, 110.1, 117.3, 134.0], "iao_charge": 0.19, "iao_charge_in_the_clean_stack": -0.12}, {"atom": "Si128", "bonds_angstrom": {"O238": 1.669, "Cl259": 2.13, "Si131": 2.325, "Si114": 2.363}, "bond_angles_degrees": [89.5, 92.8, 103.3, 103.4, 123.8, 130.6], "iao_charge": 0.63, "iao_charge_in_the_clean_stack": 0.49}], "distances_across_the_defect_angstrom": {"Si5–Si120": 2.32}, "new_bonds_angstrom": {"Si5–Cl258": 2.21, "Si111–Cl258": 2.23, "Si128–Cl259": 2.13}, "broken_bonds_angstrom": {"Si5–Si111": 3.93, "Si119–Si128": 2.94}, "largest_move_of_a_host_atom_angstrom": {"within 5 Å": 1.5, "beyond": 1.07}, "hirshfeld_spins": {"Si119": 0.38, "Si128": 0.11}, "hyperfine_couplings_MHz": [{"atom": "Si119", "isotope": "Si-29", "isotropic": -148.7, "principal_values": [-257.5, -94.8, -93.8]}, {"atom": "O238", "isotope": "O-17", "isotropic": -56.0, "principal_values": [-67.6, -50.4, -50.1]}, {"atom": "Si5", "isotope": "Si-29", "isotropic": -29.0, "principal_values": [-30.2, -28.5, -28.2]}, {"atom": "Si99", "isotope": "Si-29", "isotropic": -17.8, "principal_values": [-29.1, -12.5, -11.6]}], "localised_orbitals": [{"eV": 0.38, "spin": "down", "filling": 0.0, "share_on_the_near_atoms": 0.28, "largest_shares": {"Si119": 0.32, "Si128": 0.1}}], "included_correction_for_periodic_images_eV": 0.05}, {"charge": "0", "net_spin_moment_mu_B": 0, "atoms": [{"atom": "Cl258", "bonds_angstrom": {"Si120": 2.077}, "iao_charge": -0.26}, {"atom": "Cl259", "bonds_angstrom": {"Si5": 2.095}, "iao_charge": -0.27}, {"atom": "Si5", "bonds_angstrom": {"O226": 1.592, "O238": 1.605, "Cl259": 2.095, "Si111": 2.354}, "bond_angles_degrees": [96.0, 105.6, 105.8, 111.0, 114.0, 121.4], "iao_charge": 1.27, "iao_charge_in_the_clean_stack": 1.03}, {"atom": "Si120", "bonds_angstrom": {"O256": 1.625, "Cl258": 2.077, "Si109": 2.371, "Si107": 2.45}, "bond_angles_degrees": [92.2, 95.1, 102.8, 107.6, 120.3, 139.4], "iao_charge": 0.81, "iao_charge_in_the_clean_stack": 0.48}], "distances_across_the_defect_angstrom": {"Si5–Si120": 3.91}, "new_bonds_angstrom": {"Si5–Cl259": 2.09, "Si120–Cl258": 2.08}, "broken_bonds_angstrom": {"Si5–Si120": 3.91}, "largest_move_of_a_host_atom_angstrom": {"within 5 Å": 1.16, "beyond": 0.35}, "included_correction_for_periodic_images_eV": 0.0, "near_atoms_angstrom": {"O238": [0.85, -0.75, -0.61], "Si5": [1.35, 0.59, 0.12], "O226": [0.18, 1.23, 0.99], "Cl258": [-1.89, -0.55, 0.14], "Si120": [-2.09, 0.31, -1.74], "Si128": [1.65, -2.19, -0.85], "Si153": [-0.71, 2.15, 1.96], "Cl259": [2.63, -0.35, 1.48], "Si111": [2.46, 1.84, -1.54], "Si109": [-0.92, -1.21, -3.13], "O215": [-2.24, 1.66, 2.1], "O256": [-3.71, 0.26, -1.66], "O183": [-2.03, -3.42, 1.07], "Si107": [-1.98, 2.52, -2.8], "Si131": [2.54, -3.54, 0.82], "O202": [2.69, 1.66, 3.46], "Si127": [4.49, 1.74, -0.3], "O254": [4.27, 2.15, 1.3], "O221": [4.02, -3.04, 1.3], "Si168": [5.2, -0.55, -0.62], "Si1": [4.19, 1.91, 2.91], "Si115": [-5.13, -0.45, -2.09], "Si122": [5.37, -2.17, 1.02]}}, {"charge": "−1", "net_spin_moment_mu_B": 1, "atoms": [{"atom": "Cl258", "bonds_angstrom": {"Si5": 2.092}, "iao_charge": -0.27}, {"atom": "Cl259", "bonds_angstrom": {}, "iao_charge": -0.52}, {"atom": "Si5", "bonds_angstrom": {"O238": 1.592, "O226": 1.611, "Cl258": 2.092, "Si120": 2.328}, "bond_angles_degrees": [102.9, 106.4, 107.6, 111.4, 112.7, 114.9], "iao_charge": 1.26, "iao_charge_in_the_clean_stack": 1.03}, {"atom": "Si120", "bonds_angstrom": {"O256": 1.663, "Si5": 2.328, "Si109": 2.373, "Si107": 2.382}, "bond_angles_degrees": [97.9, 109.2, 110.3, 111.4, 113.2, 114.3], "iao_charge": 0.49, "iao_charge_in_the_clean_stack": 0.48}, {"atom": "Si111", "bonds_angstrom": {"Si102": 2.301, "Si101": 2.349, "Si127": 2.35}, "bond_angles_degrees": [106.8, 113.6, 138.6], "iao_charge": -0.05, "iao_charge_in_the_clean_stack": -0.12}], "distances_across_the_defect_angstrom": {"Si5–Si120": 2.33}, "new_bonds_angstrom": {"Si5–Cl258": 2.09}, "broken_bonds_angstrom": {"Si5–Si111": 4.2}, "largest_move_of_a_host_atom_angstrom": {"within 5 Å": 1.6, "beyond": 1.15}, "hirshfeld_spins": {"Si111": 0.35, "Si127": 0.06, "Cl258": 0.05}, "hyperfine_couplings_MHz": [{"atom": "Si111", "isotope": "Si-29", "isotropic": -81.1, "principal_values": [-183.1, -30.7, -29.7]}, {"atom": "Si127", "isotope": "Si-29", "isotropic": -112.5, "principal_values": [-114.0, -113.8, -109.8]}, {"atom": "Cl258", "isotope": "Cl-35", "isotropic": 71.5, "principal_values": [64.0, 64.2, 86.3]}, {"atom": "Si94", "isotope": "Si-29", "isotropic": -50.6, "principal_values": [-53.3, -50.7, -47.6]}], "localised_orbitals": [{"eV": 0.92, "spin": "up", "filling": 1.0, "share_on_the_near_atoms": 0.45, "largest_shares": {"Si111": 0.33, "Cl258": 0.05, "Si127": 0.05}}], "included_correction_for_periodic_images_eV": 0.09}, {"charge": "−2", "net_spin_moment_mu_B": 0, "atoms": [{"atom": "Cl258", "bonds_angstrom": {"Si5": 2.056}, "iao_charge": -0.3}, {"atom": "Cl259", "bonds_angstrom": {}, "iao_charge": -0.54}, {"atom": "Si5", "bonds_angstrom": {"O238": 1.599, "O226": 1.618, "Cl258": 2.056, "Si120": 2.334}, "bond_angles_degrees": [104.8, 106.5, 108.0, 110.2, 113.1, 113.6], "iao_charge": 1.25, "iao_charge_in_the_clean_stack": 1.03}, {"atom": "Si120", "bonds_angstrom": {"O256": 1.665, "Si5": 2.334, "Si109": 2.374, "Si107": 2.385}, "bond_angles_degrees": [98.2, 109.9, 110.3, 110.7, 113.1, 114.3], "iao_charge": 0.48, "iao_charge_in_the_clean_stack": 0.48}, {"atom": "Si111", "bonds_angstrom": {"Si102": 2.309, "Si101": 2.342, "Si127": 2.348}, "bond_angles_degrees": [106.1, 112.1, 138.0], "iao_charge": -0.22, "iao_charge_in_the_clean_stack": -0.12}], "distances_across_the_defect_angstrom": {"Si5–Si120": 2.33}, "new_bonds_angstrom": {"Si5–Cl258": 2.06}, "broken_bonds_angstrom": {"Si5–Si111": 4.55}, "largest_move_of_a_host_atom_angstrom": {"within 5 Å": 1.61, "beyond": 1.15}, "localised_orbitals": [{"eV": 1.3, "spin": "both", "filling": 1.0, "share_on_the_near_atoms": 0.36, "largest_shares": {"Si111": 0.27, "Si127": 0.05}}], "included_correction_for_periodic_images_eV": 0.23}], "higher_forms_with_the_passivant": {"charge +2": {"r²SCAN": [{"eV_higher": 0.24, "net_spin_moment_mu_B": 0, "new_bonds_angstrom": {"Si5–Cl258": 2.14, "Si5–Cl259": 2.01, "Si111–Cl258": 2.28}, "broken_bonds_angstrom": {"Si5–Si111": 3.76, "Si5–Si120": 4.08}}, {"eV_higher": 0.38, "net_spin_moment_mu_B": 0, "new_bonds_angstrom": {"Si5–Cl259": 2.3, "Si106–O256": 1.64, "Si115–Cl258": 2.43, "Si119–O238": 1.64, "Si120–Cl258": 2.23, "Si128–Cl259": 2.23}, "broken_bonds_angstrom": {"Si5–O238": 3.67, "Si106–Si115": 3.15, "Si119–Si128": 3.15, "Si120–O256": 4.19}}]}, "charge +1": {"r²SCAN": [{"eV_higher": 0.49, "net_spin_moment_mu_B": 1, "new_bonds_angstrom": {"Si5–Cl258": 2.13, "Si5–Cl259": 2.02, "Si111–Cl258": 2.28}, "broken_bonds_angstrom": {"Si5–Si111": 3.77, "Si5–Si120": 3.77}}, {"eV_higher": 0.85, "net_spin_moment_mu_B": 1, "new_bonds_angstrom": {"Si5–Cl259": 2.3, "Si106–O256": 1.63, "Si119–O238": 1.65, "Si120–Cl258": 2.08, "Si128–Cl259": 2.22}, "broken_bonds_angstrom": {"Si5–O238": 3.69, "Si106–Si115": 3.15, "Si119–Si128": 3.08, "Si120–O256": 3.86}}]}, "charge 0": {"r²SCAN": [{"eV_higher": 0.04, "net_spin_moment_mu_B": 0, "new_bonds_angstrom": {"Si5–Cl259": 2.13, "Si120–Cl258": 2.07}, "broken_bonds_angstrom": {"Si5–Si120": 4.22}}, {"eV_higher": 0.19, "net_spin_moment_mu_B": 0, "new_bonds_angstrom": {"Si5–Cl258": 2.23, "Si111–Cl258": 2.24}, "broken_bonds_angstrom": {"Si5–Si111": 3.92}}, {"eV_higher": 0.4, "net_spin_moment_mu_B": 0, "new_bonds_angstrom": {"Si5–Cl258": 2.14, "Si120–Cl259": 2.12}, "broken_bonds_angstrom": {"Si5–Si120": 3.74}}, {"eV_higher": 1.74, "net_spin_moment_mu_B": 0, "new_bonds_angstrom": {"Si5–Cl258": 2.13, "Si5–Cl259": 2.04, "Si111–Cl258": 2.26}, "broken_bonds_angstrom": {"Si5–Si111": 3.8, "Si5–Si120": 3.44}}, {"eV_higher": 2.04, "net_spin_moment_mu_B": 0, "new_bonds_angstrom": {"Si5–Cl259": 2.44, "Si111–Cl258": 2.08}, "broken_bonds_angstrom": {"Si5–Si111": 5.02, "Si5–Si120": 4.47}}, {"eV_higher": 2.21, "net_spin_moment_mu_B": 0, "new_bonds_angstrom": {"Si5–Cl259": 2.31, "Si106–O256": 1.62, "Si119–O238": 1.64, "Si120–Cl258": 2.08, "Si128–Cl259": 2.22}, "broken_bonds_angstrom": {"Si5–O238": 3.71, "Si106–Si115": 3.18, "Si119–Si128": 3.08, "Si120–O256": 3.66}}]}, "charge −1": {"r²SCAN": [{"eV_higher": 1.32, "net_spin_moment_mu_B": 1, "new_bonds_angstrom": {"Si5–Cl259": 2.42, "Si111–Cl258": 2.06}, "broken_bonds_angstrom": {"Si5–Si111": 5.04, "Si5–Si120": 4.2}}]}, "charge −2": {"r²SCAN": [{"eV_higher": 0.6, "net_spin_moment_mu_B": 0, "new_bonds_angstrom": {"Si111–Cl258": 2.07}, "broken_bonds_angstrom": {"Si5–Si111": 4.63}}, {"eV_higher": 1.37, "net_spin_moment_mu_B": 0, "new_bonds_angstrom": {"Si5–Cl259": 2.4, "Si111–Cl258": 2.06}, "broken_bonds_angstrom": {"Si5–Si111": 4.96, "Si5–Si120": 3.95}}]}}, "run_times": ["r²SCAN relaxation in our DFT code, 15 runs (257 atoms): 52 to 332 s each on 16 vCPUs (AMD EPYC).", "search of the defect's forms with the learned potential PET-MAD, 4 runs (257 to 259 atoms): 235 to 409 s each on 16 vCPUs (AMD EPYC, Intel Xeon).", "r²SCAN single point with a search for lower states in our DFT code, 4 runs (257 atoms): 104 to 185 s each on 16 vCPUs (AMD EPYC).", "r²SCAN rough single points on the proposed forms in our DFT code, 10 runs (257 to 259 atoms): 37 to 143 s each on 16 vCPUs (AMD EPYC, AMD EPYC 9755, Intel Xeon Platinum 8375C).", "relaxations with a learned potential, and not DFT, 13 runs (257 to 259 atoms): 6 to 22 s each on one shared H100.", "HSE06 relaxation in our DFT code, 2 runs (257 atoms): 20 to 22 s each on one H200.", "HSE06 single point with a search for lower states in our DFT code, 2 runs (257 atoms): 31 to 37 s each on one H200.", "HSE06 relaxation in our DFT code, 2 runs (257 atoms): 328 to 652 s each on 16 vCPUs (AMD EPYC).", "HSE06 single point with a search for lower states in our DFT code, 2 runs (257 atoms): 447 to 534 s each on 32 vCPUs (AMD EPYC).", "HISS single point with a search for lower states in our DFT code, 3 runs (257 atoms): 46 to 57 s each on one H200.", "HISS single point with a search for lower states in our DFT code, 6 runs (257 to 259 atoms): 50 to 55 s each on one H100.", "TASK single point with a search for lower states in our DFT code, 4 runs (257 atoms): 110 to 154 s each on 16 vCPUs (AMD EPYC).", "r²SCAN relaxation in our DFT code, 41 runs (257 to 259 atoms): 12 to 26 s each on one H100.", "r²SCAN single point with a search for lower states in our DFT code, 7 runs (259 atoms): 11 to 27 s each on one H100.", "HSE06 relaxation in our DFT code, 5 runs (259 atoms): 16 to 30 s each on one H100.", "HSE06 single point with a search for lower states in our DFT code, 5 runs (259 atoms): 35 to 39 s each on one H100.", "TASK single point with a search for lower states in our DFT code, 5 runs (259 atoms): 11 to 16 s each on one H100."]}